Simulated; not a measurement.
{"formula": "SrPbTe2", "space_group": "R-3m", "property": "spin–orbit splittings at the band edges", "method": {"name": "r²SCAN with spin–orbit coupling", "program": "dft", "known_error": "In our tests on 11 semiconductors with no atom heavier than tellurium, r²SCAN's split-off energies were typically 5% under the measured ones (in Carrier and Wei, arXiv:cond-mat/0403409), while its gaps are usually too narrow, and its spin splittings have had only one test against measurement (Sakano et al., arXiv:1205.3005)."}, "notes": ["The bands, and so the gap, were made self-consistent with spin–orbit coupling, with no atom moved.", "The crystal has an inversion, which with time reversal keeps every level twofold, so no band's spins are split.", "Coordinates of k are in the reciprocal axes of the conventional cell.", "The remaining notes are on the crystal's structure and ground state.", "Without spin–orbit coupling, the gap in r²SCAN+rVV10 of a compound of Pb, Bi or Po can be far wider than the real one, as it is in PbTe and Bi₂Te₃.", "With spin–orbit coupling a gap in r²SCAN+rVV10 is usually too narrow, so it needn't be nearer the real one than the gap without."], "values": {"r²SCAN_gap_without_the_coupling_eV": 1.97, "r²SCAN_gap_with_the_coupling_eV": 1.13, "valence_top_at": "zone-boundary point k = (0, 0, 1.5)", "conduction_bottom_at": "zone-boundary point k = (0, 0, 1.5)", "valence_spin_splitting_meV": 0, "valence_spin_splitting_coefficient_α_eV_Å": 0, "conduction_spin_splitting_meV": 0, "conduction_spin_splitting_coefficient_α_eV_Å": 0}, "structure": {"cell": {"a": 4.656, "c": 22.913}, "sites": [["Sr", "3a", 0, 0, 0], ["Pb", "3b", 0, 0, 0.5], ["Te", "6c", 0, 0, 0.2483]], "relaxed_in": "r²SCAN+rVV10", "starting_structure": "a calculated one from the Alexandria database"}, "ground_state": {"method": "r²SCAN+rVV10", "program": "dft", "energy_above_hull_meV_per_atom": 27, "magnetic_order": "none"}, "notes_on_the_results": {"notes": ["Without the coupling, the valence edge at the zone-boundary point k = (0, 0, 1.5) has three levels within 459 meV. With it, the second pair of levels there lies 356 meV lower than the first, and the third 1.03 eV lower. The closest fit to one threefold level has a split-off energy of 782 meV. That doesn't count as a value, since levels so far apart may be unrelated, and fit by chance.", "Without the coupling, the conduction edge at the zone-boundary point k = (0, 0, 1.5) has three levels within 483 meV. With it, the second pair of levels there lies 1.20 eV higher than the first, and the third 1.60 eV higher. The closest fit to one threefold level has a split-off energy of 1.34 eV. That doesn't count as a value, since levels so far apart may be unrelated, and fit by chance.", "The remaining notes are on the crystal's structure and ground state.", "Another structure of this formula, one from OQMD in space group P4/mmm, lies 18 meV per atom below the crystal."]}, "run_times": {"this_property": ["r²SCAN single point, 2 runs (4 atoms): 6 s (64 k-points) and 11 s (256 k-points) on 4 vCPUs (Intel Xeon).", "r²SCAN single point with band energies, 2 runs (4 atoms, 64 k-points): 7 s (bands at 7 k-points) and 10 s (bands at 48 k-points) on 4 vCPUs (Intel Xeon).", "r²SCAN+SOC single point with band energies (4 atoms, 64 k-points, with a search for the band edges over many further k-points): 7 s on 16 vCPUs (Intel Xeon).", "Together these used 4.1 vCPU-minutes."]}}